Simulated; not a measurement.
{"formula": "Cs3(NH3)4F3", "space_group": "I-43d", "property": "piezoelectric response", "method": {"name": "r²SCAN, from the Berry phases and stresses of strained cells, the Born charges and the vibrations at Γ, at 0 K", "program": "dft", "known_error": "In our tests of r²SCAN on three crystals like wurtzite, d₃₃ was 2 to 20% from the measured one, and a soft crystal's coefficients, or those whose electrons' and atoms' parts largely cancel, can be much further off."}, "notes": ["The H nuclei's zero-point motion is left out, and can change the response greatly where a hydrogen bond is short or a group of atoms turns easily.", "The coefficients are the independent ones of one domain, in Voigt's notation, with x along a and y in the plane of a and b. e is for a held strain, and d for a free crystal. Both change sign in the inverted crystal.", "The remaining notes are on the crystal's structure and ground state.", "The gap in r²SCAN is typically 20 to 30% too narrow, by our tests."], "caution": "Some of these results are doubtful; see the notes after them.", "values": {"largest_longitudinal_e_C_per_m2": 0.06, "largest_longitudinal_d_pC_per_N": 3.1, "largest_shear_d_pC_per_N": 5.3, "size_of_hydrostatic_d_pC_per_N": 0.0, "largest_longitudinal_g_mV_m_per_N": 51.5, "largest_thickness_coupling_k2_percent": 0.1, "largest_shear_thickness_coupling_k2_percent": 0.4, "largest_clamped_film_e31f_C_per_m2": 0.06, "largest_harvesting_figure_GPa": 0.06, "e_C_per_m2": {"e14": 0.05}, "d_pC_per_N": {"d14": 5.3}, "elastic_constants_GPa": {"C11": 35.8, "C12": 18.1, "C44": 9.2}}, "structure": {"cell": {"a": 10.267}, "sites": [["Cs", "12a", 0.375, 0, 0.25], ["N", "16c", 0.0968, 0.0968, 0.0968], ["H", "48e", 0.0195, 0.0591, 0.1471], ["F", "12b", 0.875, 0, 0.25]], "relaxed_in": "r²SCAN", "starting_structure": "a calculated one from the Materials Project"}, "ground_state": {"method": "r²SCAN", "program": "dft", "energy_above_hull_meV_per_atom": 0, "magnetic_order": "none"}, "notes_on_the_results": {"notes": ["The longitudinal e is largest in size along [111], at +0.06 C/m². Of that, −0.04 comes from the electrons with the atoms held, and +0.10 from the atoms' shifts.", "A plate's most nearly longitudinal thickness vibration has a coupling k² of up to 0.1%, with the plate's normal along [111]. Along it, the static permittivity with the cell held is 6.7, and the stiffness against stretching is 36 GPa. A shear thickness vibration's k² is up to 0.4%, with the normal along [110]. Its motion is along (x, y, z) = (0.00, 0.00, 1.00), with an e of 0.05 C/m² in size and a stiffness at zero field of 9.2 GPa. The static permittivity along that normal is 6.7.", "In a film that its substrate holds in the plane, the transverse coefficient e₃₁,f, which is the charge on its faces for a stretch in the plane, is up to 0.06 C/m² in size, with the film's normal along (x, y, z) = (0.48, 0.48, 0.74). With that normal, e₃₁,f is −0.06 C/m² for a stretch along (x, y, z) = (0.71, −0.71, 0.00), against −0.04 for one across that. Of the −0.06, +0.04 comes from the electrons with the atoms held, and −0.10 from the atoms' shifts. The harvesting figure e₃₁,f²/ε is up to 0.06 GPa, with the normal along (x, y, z) = (0.48, 0.48, 0.74), where the film's relative permittivity is 6.7.", "In size, the largest longitudinal d is 3.1 pC/N, along [111]. The largest voltage coefficient g of a plate with electrodes on its faces, which is d over the free crystal's permittivity, both along its normal, is 51.5 mV m/N, along [111]. The largest shear coefficient of any cut is 5.3 pC/N in size, with the field along [001], and the shear in the plane normal to the field. The crystal isn't polar, so an equal pressure on all sides gives no polarisation.", "No total e here reaches 0.1 C/m², and two programs' values can differ by 0.02 C/m², so e and the figures that follow from it are rough."]}, "run_times": {"this_property": ["r²SCAN DFPT Γ-point phonons, permittivity and Born charges with their ground state (44 atoms, 3×3×3 k-mesh, further k-points of its own for the field's response): 67 s on 16 vCPUs (Intel Xeon).", "r²SCAN single point with Berry-phase polarisation, 3 runs (44 atoms, 3×3×3 k-mesh): 26 to 40 s each on 4 vCPUs (Intel Xeon), summing to 1.7 min.", "Together these used 25 vCPU-minutes."]}}